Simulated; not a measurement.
{"material": "amorphous Si₈₄C₁₆ at 2.512 g/cm³", "nominal_atomic_percent": {"C": 16.0, "Si": 84.0}, "how_its_cells_were_made": "Learned potentials (NEPs) cooled 6 melts of about 100 atoms (starting temperature 2600 to 3400 K) at 6.3 to 110 K/ps, at the stated density. Of several coolings of each, the amorphous one of lowest energy was annealed by the learned potential PET-MAD. The amorphous ones were 1 from NEP89 and 5 from the NEP fitted to PBEsol. VASP, in r²SCAN+rVV10 without spin, then relaxed each glass's atoms at 0 K. Springs hindered gas molecules from forming while it was hot. The density is an input. So fast a quench leaves far more dangling bonds than a real film has, and the composition may really crystallise or unmix.", "cell": "Number 6 of 6. One cell's values scatter about the glass's.", "atoms_in_the_cell": {"C": 16, "Si": 84}, "structure": {"method": "A learned potential's quench, last relaxed in r²SCAN+rVV10 by our DFT code.", "cubic_cell_side_angstrom": 11.903, "positions_angstrom": {"C": [[4.71, 3.82, 3.74], [7.68, 11.44, 5.54], [8.31, 8.61, 6.73], [9.09, 0.21, 2.81], [4.38, 6.92, 4.56], [7.0, 8.79, 3.81], [4.02, 9.78, 3.37], [5.4, 9.33, 6.27], [6.84, 3.56, 1.71], [5.67, 0.72, 3.15], [7.32, 2.57, 4.43], [4.4, 2.95, 0.85], [7.09, 5.67, 3.82], [6.35, 6.31, 6.87], [6.36, 8.62, 9.18], [5.15, 6.14, 1.51]], "Si": [[0.51, 10.87, 9.76], [4.95, 11.04, 2.24], [8.8, 4.08, 10.87], [6.9, 5.05, 8.19], [2.86, 7.21, 7.28], [10.43, 0.19, 10.33], [8.04, 2.68, 0.64], [0.93, 9.7, 1.54], [11.7, 8.48, 9.09], [7.46, 10.18, 9.36], [5.73, 5.12, 10.21], [4.62, 0.61, 4.81], [7.66, 5.64, 5.6], [8.82, 10.62, 1.52], [11.71, 5.66, 0.37], [4.6, 6.1, 6.26], [1.56, 1.21, 1.11], [4.65, 1.54, 11.51], [10.58, 8.95, 1.21], [2.82, 2.15, 5.54], [1.54, 1.11, 8.95], [8.18, 3.29, 5.93], [6.94, 1.12, 11.23], [9.32, 7.03, 6.47], [3.59, 6.99, 0.89], [3.43, 11.74, 0.52], [2.85, 11.01, 4.23], [11.32, 5.57, 2.71], [9.22, 5.5, 8.29], [10.46, 3.04, 5.56], [10.52, 9.36, 4.45], [3.32, 8.35, 10.82], [6.59, 8.17, 7.3], [10.96, 0.77, 5.72], [10.73, 7.58, 11.15], [6.65, 7.28, 10.49], [2.82, 3.59, 3.68], [2.46, 7.3, 4.32], [10.11, 7.55, 3.0], [1.31, 5.34, 4.1], [5.57, 2.9, 5.2], [1.31, 5.57, 6.43], [11.32, 1.53, 0.18], [1.92, 7.18, 9.37], [11.07, 3.66, 11.16], [5.58, 11.73, 8.69], [5.21, 8.68, 4.5], [9.28, 9.73, 7.98], [2.62, 3.25, 1.38], [7.8, 7.21, 3.02], [2.79, 8.57, 2.46], [3.32, 4.18, 6.77], [1.97, 10.48, 6.3], [2.11, 4.89, 9.92], [2.01, 10.17, 11.45], [5.24, 5.66, 3.4], [6.54, 7.42, 0.99], [6.78, 9.55, 2.04], [10.73, 11.55, 3.71], [6.51, 2.89, 7.48], [5.42, 2.56, 2.41], [10.09, 3.68, 3.29], [7.52, 0.71, 3.97], [1.0, 11.67, 2.81], [5.93, 11.19, 6.35], [7.67, 2.46, 9.51], [4.01, 3.96, 8.99], [9.13, 11.79, 6.86], [3.93, 1.58, 9.3], [10.63, 3.59, 7.85], [2.07, 5.26, 0.31], [8.84, 6.4, 10.41], [5.58, 4.47, 0.63], [11.57, 7.24, 7.03], [0.52, 3.3, 9.3], [3.75, 9.33, 7.22], [7.76, 4.01, 3.23], [8.4, 11.22, 11.22], [9.75, 1.75, 1.89], [8.2, 9.59, 5.11], [9.53, 1.51, 8.54], [4.69, 9.54, 9.34], [1.23, 0.75, 6.66], [0.68, 8.7, 5.51]]}}, "density": {"method": "It's an input.", "g_per_cm3": 2.51}, "pressure": {"method": "The static pressure at that density, in r²SCAN+rVV10 by our DFT code.", "known_error": "It was within 1.5 GPa of VASP's in 19 films. It depends on the quench, and isn't a prediction of a deposited film's stress.", "gpa": -0.8}, "thermal_conductivity": {"method": "Calculated by the harmonic theory of Allen and Feldman, in r²SCAN+rVV10 without spin, by our plane-wave PAW DFT code. That relaxed the cell's atoms again at its volume, to 0.003 eV/Å, and found its force constants by perturbation theory, at 500 eV and the k-point (¼, ¼, ¼). They were interpolated to 4×4×4 wavevectors. The long-ranged forces of the Born charges are left out in this cell, where the filled and empty levels at that k-point, which may be a defect's, lie within 0.5 eV, and the levels there are smeared by 0.05 eV. A mode's diffusivity sums its couplings to the others by the heat flux, and we gave that sum's delta function a Gaussian's standard deviation of 1.2 meV, which is four spacings of the lower half of the modes. The modes have Bose–Einstein statistics, and the structure is frozen at every temperature. Anharmonicity, the long free paths of sound waves, any electrons' heat and a film's interfaces are left out.", "known_error": "It failed its check, and can read far too low. For 17 films of silicon nitride, silicon and carbon at room temperature, it gave a median 0.7 of the measured value, and 0.4 to 1.0 for eight in ten. It told them apart no better than one constant does. Hydrogenated silicon came out at a third of the measured value, and a bulk diamond-like carbon at under a tenth. Three carbon films read 0.8 to 1.5 at room temperature, and 0.4 to 0.9 at 100 K.", "cautions": ["Some of these results are doubtful; see the notes after them."], "at_300_k_w_per_m_k": 0.804, "along_x_y_and_z_at_300_k_w_per_m_k": [0.784, 0.858, 0.771], "by_temperature_w_per_m_k": {"100 K": 0.425, "150 K": 0.596, "200 K": 0.7, "250 K": 0.764, "300 K": 0.804, "400 K": 0.85, "500 K": 0.873, "600 K": 0.886}, "notes_on_the_results": {"cautions": ["In this cell, halving or doubling the Gaussian changes the value at 100 K by 17%."]}}, "run_times": ["r²SCAN+rVV10 relaxation, perturbation theory and Allen–Feldman sums in our DFT code (100 atoms): 661 s on 16 vCPUs (AMD EPYC)."]}